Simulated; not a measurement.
{"subject": "Diffusion of one Co adatom on bare β-Mo₂N(001)", "series": ["Adatoms on bare β-Mo₂N(001), in which the adatom changes", "Co adatoms on bare faces of compounds and semiconductors, in which the substrate changes"], "substrate": "The cell has Mo₆₄N₃₂ and one adatom, in 12.01 × 12.01 Å at 90°, and is 21.9 Å high. The slab was cut from the bulk crystal, with 4 atomic layers. The lowest 2 are held at the bulk's places. The best arrangements from annealing with the learned potential PET-MAD-S were at most 0.01 eV lower in DFT. Its lattice constants are r²SCAN+rVV10's. In r²SCAN+rVV10 this slab is slightly lower with weak magnetic moments, which may be an artefact of the functional. The clean slab was relaxed in each semilocal method, also from one random shake, which found nothing lower by over 0.02 eV.", "method": {"rev-vdW-DF2": "Plane-wave PAW in the DFT code, with a cutoff of 510 eV (the middle of a smooth one), 3 × 3 k-points centred on Γ, Gaussian smearing of 0.15 eV extrapolated to zero, and a dipole correction. Spin is collinear, with a free moment. Each site and saddle is converged to 0.03 eV/Å on DFT's own forces, and each saddle's DFT curvature along its path is negative or nearly zero, unless a doubt says otherwise. Forces had an SCF tolerance of 1e-6 eV an atom, which is looser than the default. Each energy had the default, and the program's search for lower electronic states. In a magnetic slab that search keeps the order of the slab's moments.", "r²SCAN+rVV10": "Converged in the same way in the same cell, with a cutoff of 510 eV. Its points began at rev-vdW-DF2's, and it had no search of its own for other sites or paths.", "RPBE": "Converged in the same way in the same cell, with a cutoff of 510 eV. Its points began at rev-vdW-DF2's, and it had no search of its own for other sites or paths.", "search": "The learned potential PET-OMat-S v1.0.0, corrected to this case's 24 rev-vdW-DF2 points, proposed the structures. From 9 unlike places it found 2 sites and traced 3 paths between sites. Exchange with the surface's atoms isn't covered. Every energy here is DFT's, but which sites a saddle joins, and the stability of each point in other directions, rest on that corrected potential.", "left_out": "The energies have no zero-point or thermal part, and no spin–orbit coupling. The cell is neutral, and the surface has no defects but those named."}, "known_errors": ["Against 87 measured barriers on flat faces, mostly of metals, r²SCAN+rVV10's median error is 26% (0.08 eV), more often too high than too low, which misses our mark of 20%. Between cases that share an adatom or a substrate and differ by over 0.1 eV, it has the right order in 169 of 186 pairs, with a mean error of 47% of the mean difference. The measurements have errors too, and those of different laboratories sometimes differ severalfold. Only 9 of them aren't on metals (Ge(001), Si(001), TiO2(110), graphene), and there the median error is 31% (0.09 eV), or 26% in PBEsol.", "Against 26 measured adsorption energies of metal atoms, nearly all on metals, r²SCAN+rVV10's median error is 26% (0.53 eV; always guessing the measured median gives 15%), and it binds too strongly in 21. That misses our mark of 10%.", "A harder search from other starts, begun on another potential, was made for 19 random cases of this sort (4 slower ones, on the less symmetric faces above all, had not ended, and may do worse). It changed 1 of 18 barriers by over 0.03 eV (+0.12 eV), and 3 more had a value in only one of the searches. Rearranged structures are only met by chance, and it met one over 0.1 eV below the usual search's lowest in 4 of those cases. In one its lowest site was 0.1 eV (3%) lower.", "Thicker or wider slabs of this sort weren't tried with an adatom."], "meanings": "An adsorption energy is from the clean slab and the free atom, and is negative where the atom binds. A barrier for hopping is the highest saddle on the lowest route that was found from the adatom's lowest site to a copy of it, less that site's energy. A structure counts as rearranged, and not as a site, if an atom of the slab has left its place, or if the adatom lies over 2 Å below where it would touch the slab from above (by covalent radii).", "doubts": ["Some of these results are doubtful; see the notes after them."], "energies_eV": {"barrier for hopping, in the easiest direction": {"rev-vdW-DF2": 0.93, "r²SCAN+rVV10": 0.84, "RPBE": 0.794}, "adsorption energy": {"rev-vdW-DF2": -4.128, "r²SCAN+rVV10": -3.762, "RPBE": -3.185}}, "agreement_between_methods": ["The barrier for hopping spans 0.136 eV among these 3 methods, or 16% of their mean size.", "The adsorption energy spans 0.943 eV among these 3 methods, or 26% of their mean size.", "They agree on the sign of each energy that more than one of them gives."], "rates_per_second": {"about": "At 25, 100, 250 and 400 °C, for crossing one copy of that saddle from the site that its barrier counts from, by transition-state theory with no tunnelling or recrossing. Every method takes rev-vdW-DF2's prefactors, which treat the adatom alone, on a held slab, as a quantum harmonic oscillator. The prefactors haven't been checked against measurements, and an error of 0.1 eV in a barrier changes a rate 49-fold at 25 °C and 5.6-fold at 400 °C.", "hopping, in the easiest direction": {"prefactor": "3.1e12, 3.1e12, 3.1e12, 3.1e12 (from vibrations of 3.3, 4.2 and 4.3 THz at the site, and 3.8 and 5.2 THz across the saddle)", "rev-vdW-DF2": "5.8e-4, 8.4e-1, 3.4e3, 3.3e5", "r²SCAN+rVV10": "1.9e-2, 1.4e1, 2.5e4, 1.6e6", "RPBE": "1.2e-1, 5.8e1, 6.9e4, 3.5e6", "fastest_over_slowest": "2.0e2, 69, 20, 10"}}, "routes_in_rev-vdW-DF2": {"barrier for hopping, in the easiest direction": "Routes of this height span the whole plane. On the corrected potential one of them has 3 moves, of 2.0, 1.3 and 2.0 Å, and advances by (3.0, 3.0) Å."}, "sites_and_saddles_in_rev-vdW-DF2": {"lowest site": {"nearest_neighbours_A": "1 Mo at 2.46, 1 Mo at 2.47, 2 Mo at 2.48", "height_over_the_clean_slab's_outermost_atom_A": 0.94, "most_displaced_atom_of_the_slab": "Mo, by 0.08 Å", "adatom's_Bader_charge_e": -0.36, "adatom's_Hirshfeld_moment_muB": 1.39, "cell's_moment_muB": 1.47, "change_in_the_work_function_eV": 0.09, "atoms_around_the_adatom_A": "Co 0.00 0.00 0.00; Mo -1.52 1.52 -1.21; Mo 1.52 -1.52 -1.21; Mo 1.52 1.52 -1.24; Mo -1.52 -1.52 -1.24; Mo 0.00 0.00 -2.99; N 0.01 -3.05 -0.98; N 3.05 -0.01 -0.98; N -0.01 3.05 -0.98; N -3.05 0.01 -0.98; N 1.50 -1.50 -3.23; N -1.50 1.50 -3.23"}, "saddle of the hop": {"energy_over_the_lowest_site_eV": 0.93, "nearest_neighbours_A": "1 N at 2.23, 1 Mo at 2.27, 1 Mo at 2.39", "height_over_the_clean_slab's_outermost_atom_A": 1.41, "most_displaced_atom_of_the_slab": "Mo, by 0.09 Å", "adatom's_Bader_charge_e": -0.09, "adatom's_Hirshfeld_moment_muB": 1.31, "cell's_moment_muB": 1.34, "change_in_the_work_function_eV": -0.01, "adatom's_rough_share_of_the_motion_along_the_path": 0.91, "atoms_around_the_adatom_A": "Co 0.00 0.00 0.00; N 1.73 -0.17 -1.40; Mo 0.16 1.39 -1.79; Mo 0.12 -1.71 -1.67; Mo -2.78 1.32 -1.69; N -1.34 2.90 -1.47; Mo -2.80 -1.62 -1.78; N -1.35 -3.19 -1.43; Mo -1.34 -0.18 -3.50; Mo 3.19 1.36 -1.69; Mo 1.68 -0.13 -3.58; Mo 3.19 -1.65 -1.78; N 0.19 -1.65 -3.70"}, "other site 1": {"energy_over_the_lowest_site_eV": 0.669, "nearest_neighbours_A": "1 N at 1.81, 1 Mo at 2.28, 1 Mo at 2.37", "height_over_the_clean_slab's_outermost_atom_A": 1.33, "most_displaced_atom_of_the_slab": "N, by 0.25 Å", "adatom's_Bader_charge_e": -0.04, "adatom's_Hirshfeld_moment_muB": 0.0, "change_in_the_work_function_eV": -0.03, "atoms_around_the_adatom_A": "Co 0.00 0.00 0.00; N -1.27 0.15 -1.28; Mo 0.54 -1.46 -1.67; Mo 0.59 1.68 -1.56; Mo -2.59 -1.43 -1.61; Mo -2.59 1.63 -1.71; Mo -1.01 0.07 -3.46; N 2.00 -2.94 -1.37; Mo 1.98 0.11 -3.40; N 0.47 1.60 -3.60; N 2.01 3.15 -1.32; Mo 3.49 -1.40 -1.63; Mo 3.48 1.59 -1.72"}}, "clean_surface": {"work_function_eV": {"rev-vdW-DF2": 4.14, "r²SCAN+rVV10": 3.77, "RPBE": 3.64}, "top_layer's_d_band_centre_from_the_Fermi_level_eV": {"rev-vdW-DF2": {"Mo": -0.27}}, "largest_Hirshfeld_moment_of_an_atom_muB": {"rev-vdW-DF2": 0.0, "r²SCAN+rVV10": 0.51, "RPBE": 0.0}}, "free_atom": {"moment_muB": {"rev-vdW-DF2": 3.0, "r²SCAN+rVV10": 3.0, "RPBE": 3.0}}, "notes_on_the_results": {"doubts": ["The clean slab is magnetic in r²SCAN+rVV10 (up to 0.51 μB on an atom), but not in rev-vdW-DF2 and RPBE. That magnetism may be an error of the functional, which its values then carry."]}, "run_times": ["r²SCAN+rVV10 relaxation of a clean slab (96 atoms): 3,805 s on 16 vCPUs (AMD EPYC).", "rev-vdW-DF2 relaxation of a clean slab, 2 runs (96 atoms): 217 to 707 s each on 16 vCPUs (AMD EPYC).", "search for sites and paths on the learned potential PET-OMat-S v1.0.0 (97 atoms): 77 s on 8 vCPUs (Intel Xeon).", "rev-vdW-DF2 single points that steer the search in the DFT code, 5 runs (97 atoms): 276 to 629 s each on 16 vCPUs (AMD EPYC, AMD EPYC 9755, Intel Xeon, Intel Xeon 6975P-C).", "search for sites and paths on the learned potential PET-OMat-S v1.0.0, corrected to the DFT points so far, 4 runs (97 atoms): 122 to 160 s each on 8 vCPUs (AMD EPYC, Intel Xeon).", "rev-vdW-DF2 points that settle a minimum, and its search for lower states, in the DFT code, 2 runs (97 atoms): 1,244 to 2,139 s each on 16 vCPUs (Intel Xeon).", "convergence of a site or saddle in the DFT code, with no result as it ran out of memory: 726 s on 16 vCPUs (AMD EPYC).", "rev-vdW-DF2 points that settle a saddle, and its search for lower states, in the DFT code (97 atoms): 1,052 s on 32 vCPUs (AMD EPYC 9755).", "rev-vdW-DF2 points that settle a saddle, and its search for lower states, in the DFT code (97 atoms): 859 s on 16 vCPUs (AMD EPYC).", "rev-vdW-DF2 single point of a clean slab, with the search for lower states, in the DFT code (96 atoms): 525 s on 16 vCPUs (AMD EPYC).", "rev-vdW-DF2 states of a free atom in the DFT code (1 atoms): 67 s on 8 vCPUs (AMD EPYC).", "rev-vdW-DF2 single points for the adatom's vibrations in the DFT code, 2 runs (97 atoms): 703 to 739 s each on 16 vCPUs (AMD EPYC).", "r²SCAN+rVV10 single point of a clean slab, with the search for lower states, in the DFT code (96 atoms): 1,159 s on 16 vCPUs (AMD EPYC).", "r²SCAN+rVV10 states of a free atom in the DFT code (1 atoms): 152 s on 8 vCPUs (AMD EPYC).", "r²SCAN+rVV10 points that settle a minimum, and its search for lower states, in the DFT code (97 atoms): 2,862 s on 32 vCPUs (AMD EPYC 9755).", "r²SCAN+rVV10 points that settle a saddle, and its search for lower states, in the DFT code, 2 runs (97 atoms): 5,441 to 6,328 s each on 32 vCPUs (AMD EPYC 9755).", "RPBE relaxation of a clean slab, 2 runs (96 atoms): 234 to 774 s each on 16 vCPUs (AMD EPYC).", "RPBE single point of a clean slab, with the search for lower states, in the DFT code (96 atoms): 645 s on 16 vCPUs (AMD EPYC).", "RPBE states of a free atom in the DFT code (1 atoms): 26 s on 8 vCPUs (AMD EPYC).", "RPBE points that settle a minimum, and its search for lower states, in the DFT code (97 atoms): 1,191 s on 16 vCPUs (Intel Xeon 6975P-C).", "RPBE points that settle a saddle, and its search for lower states, in the DFT code, 2 runs (97 atoms): 1,859 to 2,166 s each on 16 vCPUs (AMD EPYC, Intel Xeon 6975P-C)."]}